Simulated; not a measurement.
{"formula": "Yb", "space_group": "Fm-3m", "property": "relaxed structure and ground state", "method": {"name": "LAK", "program": "VASP 6.6.1", "in_general": "The crystal is relaxed with density functional theory in VASP, a plane-wave PAW code, using LAK, a meta-GGA functional, with spin. DFT starts from a learned potential's guess (PET-MAD or PET-OMat) where that lies near the starting structure, and from the starting structure too where the guess goes far. A few collinear magnetic orders are tried wherever a moment survives, and the relaxation keeps the starting symmetry unless such an order lowers it. All this is at 0 K, for perfectly ordered crystals, without zero-point energy, spin–orbit coupling, a Hubbard U or long-range dispersion forces. VASP gives the energies, forces and stresses, and our own optimiser moves the atoms and the cell, with the stress corrected for the finite cutoff."}, "notes": ["Yb's 4f electrons are in the valence. Functionals often place such levels poorly, and we haven't tested LAK on them."], "values": {"volume_Å3_per_atom": 36.82, "density_g_per_cm3": 7.8, "formation_energy_eV_per_atom": 0.0, "band_gap_eV": 0.0, "magnetic_order": "none"}, "structure": {"cell": {"a": 5.281}, "sites": [["Yb", "4a", 0, 0, 0]], "relaxed_in": "LAK", "starting_structure": "a measured one from the Crystallography Open Database", "before_relaxation": {"space_group": "Fm-3m", "cell": {"a": 5.486}, "sites": [["Yb", "4a", 0, 0, 0]]}}, "measured": ["Measured at an unlisted temperature: a = 5.486 Å (Spedding et al., Acta Crystallographica, 1956; COD 9010997). The relaxed volume is 10.8% smaller."], "notes_on_the_results": {"notes": ["Relaxed Yb: space group Fm-3m, 1 atom in the primitive cell, 36.82 Å³ per atom, 7.80 g/cm³", "Neighbours: Yb has 12 Yb at 3.73 Å [cuboctahedron].", "Formation energy: 0.000 eV per atom, from fcc Yb (space group Fm-3m).", "Magnetism: no moments. No lower state came from starting with parallel spins. The first, coarse run had moments, which died in the relaxation.", "Band gap (LAK): none, or under 0.05 eV, as the valence and conduction bands touch or nearly do. The density of states at the Fermi level, averaged over about 0.1 eV, is 0.99 per eV per atom."]}, "run_times": {"this_calculation": ["VASP, LAK single point, 3 runs (1 atom, light settings): from 47 s (10×10×10 k-mesh) to 1.8 min (5×5×5 k-mesh, spin-polarised) on 4 vCPUs (AMD EPYC), summing to 4.0 min.", "The learned potential PET-OMat, finite-difference Hessian to precondition DFT's relaxation, 4 runs (1 atom): 4 to 5 s each on 4 vCPUs (AMD EPYC), summing to 18 s.", "VASP, LAK relaxation, 4 runs (1 atom): from 5.7 min (14×14×14 k-mesh, 3 steps) to 34 min (11×11×11 k-mesh, spin-polarised, 5 steps) on 4 vCPUs (AMD EPYC), summing to 78 min.", "VASP, LAK single point with band energies (1 atom, 11×11×11 k-mesh, bands at 108 k-points): 89 s on 4 vCPUs (AMD EPYC).", "Together these used 5.6 vCPU-hours."]}}